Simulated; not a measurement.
{"formula": "Cs2CdHfS4", "space_group": "Fddd", "property": "Bader charges", "method": {"name": "r²SCAN+rVV10, with Bader's analysis of the density", "program": "our DFT code", "known_error": "In our tests on over 100 crystals, our DFT code's and VASP's mean charges of an element differed by 0.01 e in the median, and by about 0.3 e at most, in perchlorates, where our DFT code's match a calculation with all the electrons."}, "notes": ["A Bader charge is not an oxidation state: in a salt it's usually smaller, and in an alloy it also counts how the atoms share the space.", "Our own script averages the atoms' charges, and gives any maximum of the density on a bond between two like atoms of a non-metal or metalloid to those atoms.", "The values leave out spin–orbit coupling.", "The remaining notes are on the crystal's structure and ground state.", "The gap in r²SCAN+rVV10 is typically 20 to 30% too narrow, by our tests."], "structure": {"origin_choice": 2, "cell": {"a": 6.163, "b": 14.086, "c": 24.649}, "sites": [["Cs", "16g", 0.125, 0.125, 0.4462], ["Cd", "8a", 0.125, 0.125, 0.125], ["Hf", "8b", 0.125, 0.125, 0.625], ["S", "32h", 0.104, 0.2768, 0.9292]], "relaxed_in": "r²SCAN+rVV10", "starting_structure": "a calculated one from the Alexandria database"}, "values": {"mean_charges_e": {"Cs": 0.83, "Cd": 0.8, "Hf": 2.04, "S": -1.13}, "mean_basin_volumes_Å3": {"Cs": 40.1, "Cd": 20.6, "Hf": 14.4, "S": 37.6}}, "ground_state": {"method": "r²SCAN+rVV10", "program": "our DFT code", "energy_above_hull_meV_per_atom": 69, "magnetic_order": "none"}, "run_times": {"this_property": ["Our DFT code, r²SCAN+rVV10 single point with Bader charges (16 atoms, 80 k-points): 26 s on 16 vCPUs (Intel Xeon)."]}}